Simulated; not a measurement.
{"formula": "CsBaAu3H6", "space_group": "R3", "property": "effective masses", "method": {"name": "r²SCAN without spin–orbit coupling or phonons, as the bare bands' conductivity masses, averaged over each edge's carriers at 300 K", "program": "The DFT code and BoltzTraP2 26.3.1", "known_error": "We have no test on bands as narrow as its holes', whose masses depend strongly on the functional, and whose real carriers often hop as small polarons, while in our tests the electrons' masses of 12 semiconductors were 8% off HSE06's."}, "notes": ["A carrier's mass is the harmonic mean over directions.", "The distance to the next band is the least at one k-point, among the states within 0.1 eV of the edge.", "Spin–orbit coupling on its heavy atoms can change the masses markedly.", "Coordinates of k are in the reciprocal axes of the conventional cell.", "The remaining notes are on the crystal's structure and ground state.", "The gap in r²SCAN is typically 20 to 30% too narrow, by our tests.", "With spin–orbit coupling a gap in r²SCAN is usually too narrow, so it needn't be nearer the real one than the gap without."], "values": {"electron_mass_mₑ": 0.54, "electron_masses_by_direction_mₑ": {"in the ab plane": 0.42, "along c": 1.2}, "electron_density_of_states_mass_mₑ": 0.57, "effective_density_of_conduction_states_at_300_K_per_cm3": 1.1e+19, "conduction_bottom_at": "zone-boundary point k = (0, 0, 1.5)", "distance_to_the_next_conduction_band_eV": 0.66, "hole_mass_mₑ": 5.0, "hole_masses_by_direction_mₑ": {"in the ab plane": 6.0, "along c": 3.8}, "hole_density_of_states_mass_mₑ": 8.8, "effective_density_of_valence_states_at_300_K_per_cm3": 6.6e+20, "valence_top_at": "zone-boundary point k = (0, 0.5, 1)", "distance_to_the_next_valence_band_eV": 0.0}, "structure": {"cell": {"a": 7.822, "c": 14.299}, "sites": [["Cs", "3a", 0, 0, 0], ["Ba", "3a", 0, 0, 0.4871], ["Au", "9b", 0.0726, 0.5547, 0.9351], ["H", "9b", 0.0445, 0.2812, 0.3643], ["H", "9b", 0.0649, 0.6661, 0.8389]], "relaxed_in": "r²SCAN", "starting_structure": "a calculated one from the Alexandria database"}, "ground_state": {"method": "r²SCAN", "program": "dft", "energy_above_hull_meV_per_atom": 48, "magnetic_order": "none"}, "run_times": {"this_property": ["r²SCAN single point with band energies (11 atoms, 50 k-points, bands at 44 k-points): 20 s on 4 vCPUs (Intel Xeon).", "r²SCAN single point with band energies, 4 runs (11 atoms, 50 k-points): from 13 s (bands at 112 k-points) to 35 s (bands at 255 k-points) on 16 vCPUs (Intel Xeon), summing to 95 s.", "BoltzTraP2, band interpolation and Boltzmann transport (11 atoms, 3 bands, 375 irreducible k-points): 4 s on 4 vCPUs (AMD EPYC).", "Together these used 27 vCPU-minutes."]}}